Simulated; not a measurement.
{"series": "A free film of a compound in the phase polar orthorhombic (Pca2₁) with (010) faces, 8 layers of cations thick, at its crystal's own lattice, bare", "what_changes": "the compound", "about": "These values are gathered from the members' own records, and the series may have further members that aren't given here. A pair of members is compared in the methods that have both. The methods disagree on it if two put it in opposite orders, each by more than any stated margin, and it's otherwise too close to tell if one is within that margin. Signs are counted likewise. A percentage is null where the mean size is within the margin. Agreement between methods doesn't show that they're right.", "quantities": [{"quantity": "the mean surface energy of its two faces, in J/m²", "methods_and_checks": ["Single points, in VASP unless another code is named, on r²SCAN+rVV10 structures that the learned potential PET-MAD searched, at 0 K with static nuclei. One-shot HSE06 is HSE06's energy and levels on r²SCAN+rVV10's orbitals, without self-consistency. r²SCAN+rVV10's bare surface energies, as means over Wulff shapes, against 17 measured on oxides, nearly all by calorimetry on powders: 28% off on average (our mark is 25%), and 7 are too large in size; the changes between them are 79% off (mark 50%), and 37 of 49 go the right way. This missed our marks. The measurements disagree too: monoclinic ZrO2 has 3.45 J/m² by its heat of solution (Radha et al., 2009), and 1.93 by that of adsorbing water (Drazin and Castro, 2015). r²SCAN+rVV10's shifts of the outer atoms, against 18 from diffraction on TiO2, Al2O3, MgO and ZnO: 64% off on average (our mark is 40%), and 12 are too large in size; 16 of 18 have the right sign. This missed our marks. A search with twice the effort, from another seed, found a lower form, by over 0.02 J/m², in 0 of 40 bare films that keep their phase. The largest gain was 0.00 J/m², or 0% of their mean surface energy. The records give the forms so found, but a film with no such start may have missed as much."], "members": [{"member": "HfO2", "note": "A film that we count as having left this phase is 0.14 J/m² lower in r²SCAN+rVV10. Any faces with which it leaves its phase are passed over, so its faces needn't be those that it has at other thicknesses.", "r²SCAN+rVV10": 2.33, "r²SCAN": 2.079, "PBEsol": 1.915, "LDA": 2.132, "one-shot HSE06": 1.933, "HSE06": 1.927}, {"member": "ZrO2", "note": "A film that we count as having left this phase is 0.12 J/m² lower in r²SCAN+rVV10. Any faces with which it leaves its phase are passed over, so its faces needn't be those that it has at other thicknesses.", "r²SCAN+rVV10": 2.093, "r²SCAN": 1.862, "PBEsol": 1.709, "LDA": 1.928, "one-shot HSE06": 1.749, "HSE06": 1.747}, {"member": "Hf0.5Zr0.5O2", "note": "A film that we count as having left this phase is 0.12 J/m² lower in r²SCAN+rVV10. Any faces with which it leaves its phase are passed over, so its faces needn't be those that it has at other thicknesses.", "r²SCAN+rVV10": 2.202, "r²SCAN": 1.962, "PBEsol": 1.805, "LDA": 2.023, "one-shot HSE06": 1.833, "HSE06": 1.829}], "agreement": {"margin": 0.02, "all methods": {"on_each_member's_sign": {"agree": 3, "disagree": 0}, "on_each_pair's_order": {"agree": 3, "disagree": 0}}, "r²SCAN against r²SCAN+rVV10": {"on_each_member's_sign": {"agree": 3, "disagree": 0}, "on_each_pair's_order": {"agree": 3, "disagree": 0}, "mean_difference": -0.241, "mean_absolute_difference_as_percent_of_the_mean_size": 10.9, "mean_absolute_difference_in_changes_between_members_as_percent_of_their_mean_size": 8.4}, "PBEsol against r²SCAN+rVV10": {"on_each_member's_sign": {"agree": 3, "disagree": 0}, "on_each_pair's_order": {"agree": 3, "disagree": 0}, "mean_difference": -0.399, "mean_absolute_difference_as_percent_of_the_mean_size": 18.1, "mean_absolute_difference_in_changes_between_members_as_percent_of_their_mean_size": 13.1}, "LDA against r²SCAN+rVV10": {"on_each_member's_sign": {"agree": 3, "disagree": 0}, "on_each_pair's_order": {"agree": 3, "disagree": 0}, "mean_difference": -0.181, "mean_absolute_difference_as_percent_of_the_mean_size": 8.2, "mean_absolute_difference_in_changes_between_members_as_percent_of_their_mean_size": 13.9}, "one-shot HSE06 against r²SCAN+rVV10": {"on_each_member's_sign": {"agree": 3, "disagree": 0}, "on_each_pair's_order": {"agree": 3, "disagree": 0}, "mean_difference": -0.37, "mean_absolute_difference_as_percent_of_the_mean_size": 16.8, "mean_absolute_difference_in_changes_between_members_as_percent_of_their_mean_size": 22.4}, "HSE06 against r²SCAN+rVV10": {"on_each_member's_sign": {"agree": 3, "disagree": 0}, "on_each_pair's_order": {"agree": 3, "disagree": 0}, "mean_difference": -0.374, "mean_absolute_difference_as_percent_of_the_mean_size": 16.9, "mean_absolute_difference_in_changes_between_members_as_percent_of_their_mean_size": 24.1}}}, {"quantity": "the film's energy over the compound's usual crystal, in meV per cation", "methods_and_checks": ["Single points, in VASP unless another code is named, on r²SCAN+rVV10 structures that the learned potential PET-MAD searched, at 0 K with static nuclei. One-shot HSE06 is HSE06's energy and levels on r²SCAN+rVV10's orbitals, without self-consistency. r²SCAN+rVV10's bare surface energies, as means over Wulff shapes, against 17 measured on oxides, nearly all by calorimetry on powders: 28% off on average (our mark is 25%), and 7 are too large in size; the changes between them are 79% off (mark 50%), and 37 of 49 go the right way. This missed our marks. The measurements disagree too: monoclinic ZrO2 has 3.45 J/m² by its heat of solution (Radha et al., 2009), and 1.93 by that of adsorbing water (Drazin and Castro, 2015). r²SCAN+rVV10's shifts of the outer atoms, against 18 from diffraction on TiO2, Al2O3, MgO and ZnO: 64% off on average (our mark is 40%), and 12 are too large in size; 16 of 18 have the right sign. This missed our marks. A search with twice the effort, from another seed, found a lower form, by over 0.02 J/m², in 0 of 40 bare films that keep their phase. The largest gain was 0.00 J/m², or 0% of their mean surface energy. The records give the forms so found, but a film with no such start may have missed as much."], "members": [{"member": "HfO2", "note": "A film that we count as having left this phase is 0.14 J/m² lower in r²SCAN+rVV10. Any faces with which it leaves its phase are passed over, so its faces needn't be those that it has at other thicknesses.", "r²SCAN+rVV10": 523.3, "r²SCAN": 488.7, "PBEsol": 453.4, "LDA": 486.4, "one-shot HSE06": 468.9, "HSE06": 468.2}, {"member": "ZrO2", "note": "A film that we count as having left this phase is 0.12 J/m² lower in r²SCAN+rVV10. Any faces with which it leaves its phase are passed over, so its faces needn't be those that it has at other thicknesses.", "r²SCAN+rVV10": 472.6, "r²SCAN": 439.5, "PBEsol": 409.9, "LDA": 443.5, "one-shot HSE06": 428.3, "HSE06": 428.1}, {"member": "Hf0.5Zr0.5O2", "note": "A film that we count as having left this phase is 0.12 J/m² lower in r²SCAN+rVV10. Any faces with which it leaves its phase are passed over, so its faces needn't be those that it has at other thicknesses.", "r²SCAN+rVV10": 495.0, "r²SCAN": 461.2, "PBEsol": 429.3, "LDA": 462.6, "one-shot HSE06": 446.0, "HSE06": 445.4}], "agreement": {"margin": 3.0, "all methods": {"on_each_member's_sign": {"agree": 3, "disagree": 0}, "on_each_pair's_order": {"agree": 3, "disagree": 0}}, "r²SCAN against r²SCAN+rVV10": {"on_each_member's_sign": {"agree": 3, "disagree": 0}, "on_each_pair's_order": {"agree": 3, "disagree": 0}, "mean_difference": -33.8, "mean_absolute_difference_as_percent_of_the_mean_size": 6.8, "mean_absolute_difference_in_changes_between_members_as_percent_of_their_mean_size": 3.0}, "PBEsol against r²SCAN+rVV10": {"on_each_member's_sign": {"agree": 3, "disagree": 0}, "on_each_pair's_order": {"agree": 3, "disagree": 0}, "mean_difference": -66.1, "mean_absolute_difference_as_percent_of_the_mean_size": 13.3, "mean_absolute_difference_in_changes_between_members_as_percent_of_their_mean_size": 14.2}, "LDA against r²SCAN+rVV10": {"on_each_member's_sign": {"agree": 3, "disagree": 0}, "on_each_pair's_order": {"agree": 3, "disagree": 0}, "mean_difference": -32.8, "mean_absolute_difference_as_percent_of_the_mean_size": 6.6, "mean_absolute_difference_in_changes_between_members_as_percent_of_their_mean_size": 15.4}, "one-shot HSE06 against r²SCAN+rVV10": {"on_each_member's_sign": {"agree": 3, "disagree": 0}, "on_each_pair's_order": {"agree": 3, "disagree": 0}, "mean_difference": -49.2, "mean_absolute_difference_as_percent_of_the_mean_size": 9.9, "mean_absolute_difference_in_changes_between_members_as_percent_of_their_mean_size": 19.9}, "HSE06 against r²SCAN+rVV10": {"on_each_member's_sign": {"agree": 3, "disagree": 0}, "on_each_pair's_order": {"agree": 3, "disagree": 0}, "mean_difference": -49.7, "mean_absolute_difference_as_percent_of_the_mean_size": 10.0, "mean_absolute_difference_in_changes_between_members_as_percent_of_their_mean_size": 20.9}}}, {"quantity": "the film's gap, in eV", "methods_and_checks": ["Single points, in VASP unless another code is named, on r²SCAN+rVV10 structures that the learned potential PET-MAD searched, at 0 K with static nuclei. One-shot HSE06 is HSE06's energy and levels on r²SCAN+rVV10's orbitals, without self-consistency. The crystals' ionisation energies in HSE06, one-shot or self-consistent, against 9 from photoemission on oxides and GaN: 7% off on average (our mark is 10%), and 3 are too large in size; the changes between them are 71% off (mark 50%), and 24 of 27 go the right way. This missed our marks. A search with twice the effort, from another seed, found a lower form, by over 0.02 J/m², in 0 of 40 bare films that keep their phase. The largest gain was 0.00 J/m², or 0% of their mean surface energy. The records give the forms so found, but a film with no such start may have missed as much. One-shot gaps are wider than self-consistent ones by 10% in TiO2, 32% in CeO2, and within 5% of them in our other compounds that had both."], "members": [{"member": "HfO2", "note": "A film that we count as having left this phase is 0.14 J/m² lower in r²SCAN+rVV10. Any faces with which it leaves its phase are passed over, so its faces needn't be those that it has at other thicknesses.", "r²SCAN+rVV10": 4.31, "one-shot HSE06": 5.49, "HSE06": 5.39}, {"member": "ZrO2", "note": "A film that we count as having left this phase is 0.12 J/m² lower in r²SCAN+rVV10. Any faces with which it leaves its phase are passed over, so its faces needn't be those that it has at other thicknesses.", "r²SCAN+rVV10": 4.12, "one-shot HSE06": 5.27, "HSE06": 5.17}, {"member": "Hf0.5Zr0.5O2", "note": "A film that we count as having left this phase is 0.12 J/m² lower in r²SCAN+rVV10. Any faces with which it leaves its phase are passed over, so its faces needn't be those that it has at other thicknesses.", "r²SCAN+rVV10": 4.19, "one-shot HSE06": 5.35, "HSE06": 5.25}], "agreement": {"margin": 0.05, "all methods": {"on_each_member's_sign": {"agree": 3, "disagree": 0}, "on_each_pair's_order": {"agree": 3, "disagree": 0}}, "one-shot HSE06 against r²SCAN+rVV10": {"on_each_member's_sign": {"agree": 3, "disagree": 0}, "on_each_pair's_order": {"agree": 3, "disagree": 0}, "mean_difference": 1.16, "mean_absolute_difference_as_percent_of_the_mean_size": 27.7, "mean_absolute_difference_in_changes_between_members_as_percent_of_their_mean_size": 15.8}, "HSE06 against r²SCAN+rVV10": {"on_each_member's_sign": {"agree": 3, "disagree": 0}, "on_each_pair's_order": {"agree": 3, "disagree": 0}, "mean_difference": 1.06, "mean_absolute_difference_as_percent_of_the_mean_size": 25.3, "mean_absolute_difference_in_changes_between_members_as_percent_of_their_mean_size": 15.8}}}, {"quantity": "the crystal's ionisation energy through the film's faces, as their mean, in eV", "methods_and_checks": ["Single points, in VASP unless another code is named, on r²SCAN+rVV10 structures that the learned potential PET-MAD searched, at 0 K with static nuclei. One-shot HSE06 is HSE06's energy and levels on r²SCAN+rVV10's orbitals, without self-consistency. The crystals' ionisation energies in HSE06, one-shot or self-consistent, against 9 from photoemission on oxides and GaN: 7% off on average (our mark is 10%), and 3 are too large in size; the changes between them are 71% off (mark 50%), and 24 of 27 go the right way. This missed our marks. A search with twice the effort, from another seed, found a lower form, by over 0.02 J/m², in 0 of 40 bare films that keep their phase. The largest gain was 0.00 J/m², or 0% of their mean surface energy. The records give the forms so found, but a film with no such start may have missed as much. One-shot gaps are wider than self-consistent ones by 10% in TiO2, 32% in CeO2, and within 5% of them in our other compounds that had both."], "members": [{"member": "HfO2", "note": "A film that we count as having left this phase is 0.14 J/m² lower in r²SCAN+rVV10. Any faces with which it leaves its phase are passed over, so its faces needn't be those that it has at other thicknesses.", "r²SCAN+rVV10": 7.82, "one-shot HSE06": 8.58, "HSE06": 8.57}, {"member": "ZrO2", "note": "A film that we count as having left this phase is 0.12 J/m² lower in r²SCAN+rVV10. Any faces with which it leaves its phase are passed over, so its faces needn't be those that it has at other thicknesses.", "r²SCAN+rVV10": 7.6, "one-shot HSE06": 8.35, "HSE06": 8.35}, {"member": "Hf0.5Zr0.5O2", "note": "A film that we count as having left this phase is 0.12 J/m² lower in r²SCAN+rVV10. Any faces with which it leaves its phase are passed over, so its faces needn't be those that it has at other thicknesses.", "r²SCAN+rVV10": 7.68, "one-shot HSE06": 8.43, "HSE06": 8.43}], "agreement": {"margin": 0.05, "all methods": {"on_each_member's_sign": {"agree": 3, "disagree": 0}, "on_each_pair's_order": {"agree": 3, "disagree": 0}}, "one-shot HSE06 against r²SCAN+rVV10": {"on_each_member's_sign": {"agree": 3, "disagree": 0}, "on_each_pair's_order": {"agree": 3, "disagree": 0}, "mean_difference": 0.753, "mean_absolute_difference_as_percent_of_the_mean_size": 9.8, "mean_absolute_difference_in_changes_between_members_as_percent_of_their_mean_size": 4.5}, "HSE06 against r²SCAN+rVV10": {"on_each_member's_sign": {"agree": 3, "disagree": 0}, "on_each_pair's_order": {"agree": 3, "disagree": 0}, "mean_difference": 0.75, "mean_absolute_difference_as_percent_of_the_mean_size": 9.7, "mean_absolute_difference_in_changes_between_members_as_percent_of_their_mean_size": 0.0}}}, {"quantity": "the mean surface stress, in N/m", "methods_and_checks": ["Single points, in VASP unless another code is named, on r²SCAN+rVV10 structures that the learned potential PET-MAD searched, at 0 K with static nuclei. One-shot HSE06 is HSE06's energy and levels on r²SCAN+rVV10's orbitals, without self-consistency. It hasn't been checked against measurements. A search with twice the effort, from another seed, found a lower form, by over 0.02 J/m², in 0 of 40 bare films that keep their phase. The largest gain was 0.00 J/m², or 0% of their mean surface energy. The records give the forms so found, but a film with no such start may have missed as much."], "members": [{"member": "HfO2", "note": "A film that we count as having left this phase is 0.14 J/m² lower in r²SCAN+rVV10. Any faces with which it leaves its phase are passed over, so its faces needn't be those that it has at other thicknesses.", "r²SCAN+rVV10": -0.51}, {"member": "ZrO2", "note": "A film that we count as having left this phase is 0.12 J/m² lower in r²SCAN+rVV10. Any faces with which it leaves its phase are passed over, so its faces needn't be those that it has at other thicknesses.", "r²SCAN+rVV10": -0.52}, {"member": "Hf0.5Zr0.5O2", "note": "A film that we count as having left this phase is 0.12 J/m² lower in r²SCAN+rVV10. Any faces with which it leaves its phase are passed over, so its faces needn't be those that it has at other thicknesses.", "r²SCAN+rVV10": -0.56}]}, {"quantity": "the polar shift in the film's middle, as a percentage of the crystal's", "methods_and_checks": ["Single points, in VASP unless another code is named, on r²SCAN+rVV10 structures that the learned potential PET-MAD searched, at 0 K with static nuclei. One-shot HSE06 is HSE06's energy and levels on r²SCAN+rVV10's orbitals, without self-consistency. It hasn't been checked against measurements. A search with twice the effort, from another seed, found a lower form, by over 0.02 J/m², in 0 of 40 bare films that keep their phase. The largest gain was 0.00 J/m², or 0% of their mean surface energy. The records give the forms so found, but a film with no such start may have missed as much."], "members": [{"member": "HfO2", "note": "A film that we count as having left this phase is 0.14 J/m² lower in r²SCAN+rVV10. Any faces with which it leaves its phase are passed over, so its faces needn't be those that it has at other thicknesses.", "r²SCAN+rVV10": 102.0}, {"member": "ZrO2", "note": "A film that we count as having left this phase is 0.12 J/m² lower in r²SCAN+rVV10. Any faces with which it leaves its phase are passed over, so its faces needn't be those that it has at other thicknesses.", "r²SCAN+rVV10": 103.0}, {"member": "Hf0.5Zr0.5O2", "note": "A film that we count as having left this phase is 0.12 J/m² lower in r²SCAN+rVV10. Any faces with which it leaves its phase are passed over, so its faces needn't be those that it has at other thicknesses.", "r²SCAN+rVV10": 102.0}]}]}